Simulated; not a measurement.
{"formula": "Co2NiAl3", "space_group": "P4/mmm", "property": "plasma frequency and Fermi velocity", "method": {"name": "r²SCAN", "program": "The DFT code and BoltzTraP2 26.3.1", "known_error": "In our tests on 28 metals, its plasma frequencies missed the measured ones by 13% in the median and were mostly too high, most of all in the magnets Fe and FeSn, at 1.7 and 2.6 times the measured."}, "notes": ["BoltzTraP2 interpolated the bands from 648 irreducible k-points. The sums over the Fermi surface are at 300 K, without spin–orbit coupling, averaged over magnetic domains. The plasma frequency is Drude's, unscreened. All electrons are taken to have one mean free path λ, which isn't calculated. Correlations that make electrons heavier are left out.", "These are the figures of the magnetic order that is given, and can change much with that order.", "The remaining notes are on the crystal's structure and ground state.", "r²SCAN puts the magnetic metals Cr, Fe and Co too low in energy beside many of their compounds, so one that has been made can seem unstable, most of all where that element is among its competing phases.", "r²SCAN can give a metal moments that are too large, or that the real one lacks, and can choose the wrong order."], "caution": "The crystal's structure or ground state is in some doubt; see the notes after the results.", "values": {"plasma_frequency_eV": 4.48, "rms_fermi_velocity_1e5_m_per_s": 5.34, "resistivity_times_mean_free_path_1e-16_ohm_m2": 14.0, "lowest_plasma_frequency_eV": 4.48, "highest_plasma_frequency_eV": 4.49, "resistivity_times_mean_free_path_along_best_axis_1e-16_ohm_m2": 13.9, "resistivity_times_mean_free_path_along_worst_axis_1e-16_ohm_m2": 14.3}, "structure": {"cell": {"a": 2.853, "c": 8.516}, "sites": [["Co", "2g", 0, 0, 0.3322], ["Ni", "1a", 0, 0, 0], ["Al", "1d", 0.5, 0.5, 0.5], ["Al", "2h", 0.5, 0.5, 0.1695]], "relaxed_in": "r²SCAN", "starting_structure": "a calculated one from the Alexandria database"}, "ground_state": {"method": "r²SCAN", "program": "dft", "energy_above_hull_meV_per_atom": 5, "magnetic_order": "antiferromagnetic"}, "notes_on_the_results": {"notes": ["The plasma frequency is 4.48 eV in the ab plane and 4.49 along c, with a root mean square of 4.48. On their own k-mesh, these sums have 0.31 states per eV and atom at the Fermi level.", "The resistivity times λ is 13.9 × 10⁻¹⁶ Ω m² in the ab plane and 14.3 along c, with a harmonic mean of 14.0.", "The remaining notes are on the crystal's structure and ground state.", "In its magnetic order, a distortion strains the crystal by up to 1.3%, which is averaged out in the structure that is given."]}, "run_times": {"this_property": ["r²SCAN single point with band energies, 6 runs (12 atoms, 576 k-points, spin-polarised): from 12 s (bands at 108 k-points) to 31 s (bands at 324 k-points) on 16 vCPUs (AMD EPYC), summing to 2.4 min.", "BoltzTraP2, band interpolation and Boltzmann transport, 3 runs (12 atoms, 12 bands): from 10 s (265 irreducible k-points) to 14 s (648 irreducible k-points) on 4 vCPUs, summing to 37 s.", "Together these used 40 vCPU-minutes."]}}